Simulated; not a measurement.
{"formula": "Zr3SiO8", "space_group": "I-42m", "property": "core-level binding energy in X-ray photoemission", "of": {"line": "O 1s"}, "method": {"name": "HSE06 without the valence electrons' spin–orbit coupling, with a core electron taken out of one atom in a supercell of 96 atoms, and the valence electrons relaxed (ΔSCF)", "program": "dft", "known_error": "In our tests without moments, this calculation in HSE06 missed 25 measured lines of B to Ti by 0.45 eV on average, mostly on the low side."}, "notes": ["The hole leaves the supercell charged. The DFT code adds 0.44 eV for its periodic images, with the electrons' permittivity of 4.4 to 4.7 that it gives in r²SCAN.", "Counted from the valence band's top, an energy tells as much of that top as of the atom's charge, and a spectrum that is counted from the Fermi level would lie higher.", "The sites of O are numbered as the structure lists them, and a value without a site is the mean over its atoms.", "The energies are the calculation's own, with no measured line to set their scale. In the supercell, the DFT code's search for a lower state of the electrons was off. Satellites, vibrations and surfaces are left out.", "The remaining notes are on the crystal's structure and ground state.", "The gap in r²SCAN is typically 20 to 30% too narrow, by our tests."], "structure": {"cell": {"a": 4.966, "c": 10.455}, "sites": [["Zr", "2a", 0, 0, 0], ["Zr", "4d", 0, 0.5, 0.25], ["Si", "2b", 0, 0, 0.5], ["O", "8i", 0.1893, 0.1893, 0.1613], ["O", "8i", 0.201, 0.201, 0.4161]], "relaxed_in": "r²SCAN", "starting_structure": "a calculated one from the Open Quantum Materials Database"}, "values": {"binding_energy_from_the_valence_band_top_eV": 526.78, "binding_energy_from_the_valence_band_top_by_site_eV": {"O1": 526.53, "O2": 527.02}, "counted_from": "the valence band's top"}, "ground_state": {"method": "r²SCAN", "program": "dft", "energy_above_hull_meV_per_atom": 47, "magnetic_order": "none"}, "notes_on_the_results": {"notes": ["The same calculation in plain r²SCAN gives a mean of 528.18 eV. Part of that difference is the core's own, and alike in all of the element's crystals."]}, "run_times": {"this_property": ["HSE06 single point (12 atoms, 72 k-points): 16 s on 16 vCPUs (AMD EPYC).", "r²SCAN DFPT permittivity and Born charges with their ground state (12 atoms, 75 k-points, further k-points of its own for the field's response): 14 s on 4 vCPUs (AMD EPYC).", "pydefect, image-charge correction: 1 s on 4 vCPUs (AMD EPYC).", "HSE06 ΔSCF core-level binding energy from a ground state and a spin-polarised core-hole run, 2 runs (96 atoms, 9 k-points): 38 to 39 min each on 32 vCPUs (AMD EPYC).", "r²SCAN single point (12 atoms, 72 k-points): 7 s on 4 vCPUs (AMD EPYC).", "r²SCAN ΔSCF core-level binding energy from a ground state and a spin-polarised core-hole run, 2 runs (96 atoms, 9 k-points): 2.5 min each on 16 vCPUs (AMD EPYC).", "Together these used 43 vCPU-hours."]}}